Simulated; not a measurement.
{"formula": "FeC6O4Cl2·3H2O", "space_group": "C2/c", "property": "band gap", "method": {"name": "HSE06, without phonons or spin–orbit coupling", "program": "dft", "known_error": "In our tests on 44 magnetic insulators of 3d metals, HSE06 missed the measured gap, mostly an edge of absorption, by 0.7 eV on average, and was usually too wide."}, "notes": ["Those differ slightly, which adds to the error of any difference between the runs, and can by itself fail a check.", "The least direct gap is taken within one spin.", "Coordinates of k are in the reciprocal axes of the conventional cell.", "The remaining notes are on the crystal's structure and ground state.", "r²SCAN+U+rVV10 can choose the wrong magnetic order, or give one to a crystal that really has none."], "caution": "The crystal's structure or ground state is in some doubt; see the notes after the results.", "values": {"band_gap_eV": 1.17, "gap_type": "indirect", "valence_top_at": "zone-boundary point k = (0.5, 0.5, −0.5)", "conduction_bottom_at": "zone-boundary point k = (0, 1, 0)", "least_direct_gap_eV": 1.26, "least_direct_gap_at": "zone-boundary point k = (0, 1, 0)", "sizes_of_the_largest_moments_within_atomic_spheres_μB": {"Fe": 3.52}}, "structure": {"cell": {"a": 4.81, "b": 14.031, "c": 13.687, "beta": 93.44}, "sites": [["Fe", "4e", 0, 0.1142, 0.25], ["H", "8f", 0.1235, 0.1972, 0.7911], ["H", "8f", 0.1082, 0.4823, 0.8459], ["H", "8f", 0.183, 0.0608, 0.6974], ["C", "8f", 0.0337, 0.3212, 0.4826], ["C", "8f", 0.0581, 0.2459, 0.4167], ["C", "8f", 0.2046, 0.3251, 0.5683], ["O", "4e", 0, 0.8436, 0.25], ["O", "8f", 0.1064, 0.2298, 0.1565], ["O", "8f", 0.1797, 0.3831, 0.6378], ["O", "8f", 0.2138, 0.0064, 0.1818], ["Cl", "8f", 0.2271, 0.4042, 0.0395]], "relaxed_in": "r²SCAN+U+rVV10 (U = 2.5 eV on Fe)", "starting_structure": "a measured one from the Crystallography Open Database"}, "ground_state": {"method": "r²SCAN+U+rVV10", "program": "dft", "energy_above_hull_meV_per_atom": 200, "band_gap_eV": 0.74, "magnetic_order": "ferromagnetic", "kind_of_order_is_decided_in_this_method": false}, "notes_on_the_results": {"notes": ["Both edges belong to the minority spin.", "The remaining notes are on the crystal's structure and ground state.", "Its volume ends 6% smaller than in the measured structure from which it began. The calculation leaves out thermal and zero-point expansion.", "The magnetic order is undecided, since the lowest states are too close to rank with confidence."]}, "run_times": {"this_property": ["HSE06 single point with band energies (44 atoms, 20 k-points, bands at 5 k-points, spin-polarised): 2.4 min on 16 vCPUs (AMD EPYC).", "PBEsol+U single point, 2 runs (44 atoms, 9 k-points, spin-polarised): 16 to 19 s each on 4 vCPUs (AMD EPYC).", "PBEsol+U search for the lowest filling of the orbitals (44 atoms, 9 k-points, spin-polarised, light settings): 65 s on 4 vCPUs (AMD EPYC).", "HSE06 single point with band energies (44 atoms, 20 k-points, bands at 5 k-points, spin-polarised): 7.8 min on 32 vCPUs (AMD EPYC).", "Together these used 4.9 vCPU-hours."]}}